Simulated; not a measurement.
{"formula": "Fe14ZnSi", "space_group": "P4/mmm", "property": "orbital make-up of the electronic states", "method": {"name": "r²SCAN, with Löwdin's projections of the states", "program": "our DFT code", "known_error": "In our tests on 61 crystals, our DFT code and VASP agreed within 0.05 eV on a centre and 1 point on a share nine times in ten, but another choice of orbitals often changes a share by 10 to 60% of itself, and typically moves a centre by 0.1 eV, or by 0.3 for an early metal's d and 0.7 for a metal's p."}, "notes": ["Our DFT code projects the states on free atoms' orbitals, made orthogonal by Löwdin's method, and our own script averages over energy, so counts and shares are approximate.", "A shell's centre is the mean energy of the middle 80% of its filled states, over all its element's atoms, and its marks are the means around their 10% and 90% points. Its count includes its share of the bonds, so a formally empty shell has one too.", "In our tests against measurement (in arXiv:1505.05245 and arXiv:2007.11150), r²SCAN put the d states of Zn and Cd 1.6 to 3.2 eV too high.", "Energies are from the Fermi level, and states are counted down to −12 eV, or −17 for Zn 3d and Si 3p. A shell may have gaps between its marks, so its centre is a mean and needn't be a level. Weight in a distant band can pull a mark far out, and the centre too.", "Densities of states are of both spins, and are converged to about 5%, except beside narrow peaks and in dips. Those at the Fermi level are averaged over about 0.1 eV, so beside a steep edge they take in its tail.", "The rest of the states lies in shells that aren't named, such as most elements' outer s, or in no orbital, as between the atoms. Most metals' empty p shells aren't projected on, so their neighbours' counts and shares take in part of that weight.", "The remaining notes are on the crystal's structure and ground state.", "r²SCAN puts the magnetic metals Cr, Fe and Co too low in energy beside many of their compounds, so one that has been made can seem unstable, most of all where that element is among its competing phases.", "r²SCAN can give a metal moments that are too large, or that the real one lacks, and can choose the wrong order."], "values": {"filled_shells": {"Fe 3d": {"electrons_per_atom": 6.8, "centre_eV": -2.43, "lower_mark_eV": -4.5, "upper_mark_eV": -0.8}, "Zn 3d": {"electrons_per_atom": 9.9, "centre_eV": -7.44, "lower_mark_eV": -7.5, "upper_mark_eV": -6.9}, "Si 3p": {"electrons_per_atom": 3.3, "centre_eV": -4.48, "lower_mark_eV": -6.8, "upper_mark_eV": -1.4}}, "states_at_the_fermi_level_per_eV_per_atom": 0.55, "mean_states_per_eV_per_atom_in_ranges_from_the_fermi_level": {"−1.5 to 0 eV": 1.23, "−0.3 to 0 eV": 0.61, "0 to 0.3 eV": 0.47, "0 to 1.5 eV": 0.51}, "shares_at_the_fermi_level_percent": {"Fe 3d": 83, "Si 3p": 3, "the rest": 15}, "states_at_the_fermi_level_per_eV_per_atom_of_its_element": {"Fe 3d": 0.52, "Zn 3d": 0.015, "Si 3p": 0.24}}, "structure": {"cell": {"a": 5.744, "c": 5.676}, "sites": [["Fe", "1a", 0, 0, 0], ["Fe", "1c", 0.5, 0.5, 0], ["Fe", "2e", 0, 0.5, 0.5], ["Fe", "2f", 0, 0.5, 0], ["Fe", "8r", 0.2515, 0.2515, 0.2467], ["Zn", "1b", 0, 0, 0.5], ["Si", "1d", 0.5, 0.5, 0.5]], "relaxed_in": "r²SCAN", "starting_structure": "a calculated one from the Alexandria database"}, "ground_state": {"method": "r²SCAN", "program": "our DFT code", "energy_above_hull_meV_per_atom": 16, "magnetic_order": "ferromagnetic"}, "notes_on_the_results": {"notes": ["Within 1.5 eV of the Fermi level the density of states, per eV and atom and averaged over about 0.1 eV, is highest (1.88) at the lower end of that range. Within 1.5 eV of the Fermi level it is lowest (0.36) at +1.15 eV."]}, "run_times": {"this_property": ["Our DFT code, r²SCAN single point with density of states (16 atoms, 6×6×6 k-mesh, 12×12×12 k-mesh for the density of states, spin-polarised): 72 s on 16 vCPUs (AMD EPYC)."]}}